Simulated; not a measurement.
{"formula": "LaZr2F11", "space_group": "Ibam", "property": "surface energy and band edges", "of": {"face": "(1 1 2)", "termination": "F (out of ZrF), with F at 0.38 Å, F at 0.85 Å, F at 1.02 Å, F at 1.39 Å, Zr (out of ZrF) at 1.55 Å and F at 2.24 Å beneath it as cut"}, "method": {"name": "r²SCAN on a slab", "program": "dft"}, "notes": ["The cut isn't flat, but goes round some atoms.", "The cut breaks 7.5 La–F (2.42 to 2.43 Å) and 1.9 Zr–F (2.11 Å) bonds per nm², for the two new faces together.", "The slab is bare and stoichiometric. A learned potential (PET-OMat) chose its cut and starting positions, from which r²SCAN relaxed it.", "The remaining notes are on the crystal's structure and ground state.", "The gap of a halide in r²SCAN is typically 25 to 35% too narrow, by our tests."], "caution": "Some of these results are doubtful; see the notes after them.", "structure": {"cell": {"a": 7.811, "b": 10.144, "c": 11.139}, "sites": [["La", "4a", 0, 0, 0.25], ["Zr", "8j", 0.1317, 0.3195, 0], ["F", "4d", 0.5, 0, 0], ["F", "8j", 0.1306, 0.7197, 0], ["F", "16k", 0.1027, 0.1869, 0.1353], ["F", "16k", 0.2371, 0.0772, 0.3725]], "relaxed_in": "r²SCAN", "starting_structure": "a calculated one from the Materials Project", "slab": {"atoms": 84, "thickness_A": 12.4, "surface_cell": {"a": 8.48, "b": 12.8, "gamma": 101.1}}}, "values": {"surface_energy_J_per_m2": null, "ionisation_energy_eV": null, "electron_affinity_eV": null}, "ground_state": {"method": "r²SCAN", "program": "dft", "energy_above_hull_meV_per_atom": 11, "magnetic_order": "none"}, "notes_on_the_results": {"notes": ["More than 3.5 Å below the face, neighbouring atoms move 0.5 Å against each other as the slab relaxes, so it may no longer be a piece of this crystal. So its figures are unreliable, and none is given as a value."], "on_the_method": {"known_error": "None applies, since it gives no value."}}, "run_times": {"this_property": ["The learned potential PET-OMat, first guess at the structure, which DFT may not use (28 atoms): 9 s on 4 vCPUs (AMD EPYC).", "The learned potential PET-OMat, screening and relaxations of candidate slabs, 5 runs: from 4.2 min (at most 128 atoms, 1 face) to 17 min (at most 128 atoms, 13 faces) on 16 vCPUs (AMD EPYC), summing to 41 min.", "r²SCAN relaxation in a fixed cell, 4 runs (4 k-points, cell with vacuum): from 45 s (84 atoms, 8 steps) to 1.7 min (112 atoms, 10 steps) on 16 vCPUs (AMD EPYC), summing to 5.3 min.", "r²SCAN single point, 13 runs: from 13 s (28 atoms, 28 k-points) to 9.3 min (84 atoms, 49 k-points, cell with vacuum) on 16 vCPUs (AMD EPYC), summing to 26 min.", "r²SCAN single point, 3 runs (28 atoms, 36 k-points): 18 to 35 s each on 4 vCPUs (AMD EPYC), summing to 77 s.", "r²SCAN single point with band energies (140 atoms, 4 k-points, bands at 12 k-points, cell with vacuum): 1.9 min on 16 vCPUs (AMD EPYC).", "r²SCAN single point with band energies, 2 runs (28 atoms, bands at 1 k-point): 12 s (16 k-points) and 14 s (3×3×3 k-mesh) on 4 vCPUs (AMD EPYC).", "HSE06 single point with band energies (28 atoms, 16 k-points, bands at 1 k-point): 20 s on 16 vCPUs (AMD EPYC).", "HSE06 single point (84 atoms, 4 k-points, cell with vacuum): 2.4 min on 16 vCPUs (AMD EPYC).", "Together these used 21 vCPU-hours.", "These runs were for 5 cuts of its faces together."]}}